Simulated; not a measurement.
{"formula": "SrMg3Zn2", "space_group": "P6/mmm", "property": "electric field gradients and quadrupole couplings", "method": {"name": "r²SCAN", "program": "dft", "known_error": "In our tests on 74 crystals, 83 quadrupole couplings of various elements lay typically 10% from the measured ones, and within 25% four times in five, though small ones can be far off."}, "notes": ["The gradients are for atoms at rest. Vzz is the tensor's principal value of largest size. A coupling is the size of eQVzz/h, for the isotope's tabulated quadrupole moment Q (Stone, IAEA, INDC(NDS)-0833, 2021). A site's number counts its element's sites in the structure's order."], "caution": "Some of these results are doubtful; see the notes after them.", "values": {"sites": {"Sr1": {"Vzz_1e21_V_per_m2": 5.12, "asymmetry": 0.0, "isotope": "87Sr", "quadrupole_coupling_size_MHz": 37.8, "highest_NQR_line_MHz": 6.3}, "Sr2": {"Vzz_1e21_V_per_m2": null}, "Mg1": {"Vzz_1e21_V_per_m2": 0.43, "asymmetry": 0.49, "isotope": "25Mg", "quadrupole_coupling_size_MHz": 2.06, "highest_NQR_line_MHz": 0.591}, "Mg2": {"Vzz_1e21_V_per_m2": 1.16, "asymmetry": 0.28, "isotope": "25Mg", "quadrupole_coupling_size_MHz": 5.59, "highest_NQR_line_MHz": 1.65}, "Zn": {"Vzz_1e21_V_per_m2": -2.98, "asymmetry": 0.75, "Vzz_axis": "along c", "isotope": "67Zn", "quadrupole_coupling_size_MHz": 8.8, "highest_NQR_line_MHz": 2.43}}}, "structure": {"cell": {"a": 10.334, "c": 4.588}, "sites": [["Sr", "1a", 0, 0, 0], ["Sr", "2d", "1/3", "2/3", 0.5], ["Mg", "3f", 0.5, 0, 0], ["Mg", "6k", 0.2979, 0, 0.5], ["Zn", "6l", 0.1867, 0.3734, 0]], "relaxed_in": "r²SCAN", "starting_structure": "a calculated one from the Alexandria database"}, "ground_state": {"method": "r²SCAN", "program": "dft", "energy_above_hull_meV_per_atom": 0, "magnetic_order": "none"}, "notes_on_the_results": {"notes": ["In 10²¹ V/m², Vzz comes out as −0.09 (asymmetry 0.00) at Sr2. That isn't given as a value, since it changes much with the k-points.", "At Sr1, Mg1 and Mg2, a coarser mesh of k-points may change the gradient by up to a quarter, or by 0.04 × 10²¹ V/m² where it is small."]}, "run_times": {"this_property": ["r²SCAN single point with electric field gradients, 2 runs (18 atoms): 10 s (275 k-points) and 17 s (504 k-points) on 16 vCPUs (AMD EPYC)."]}}